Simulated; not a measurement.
{"formula": "CaLa3Ir8", "space_group": "R3m", "property": "Mössbauer parameters", "of": {"nucleus": "193Ir"}, "method": {"name": "r²SCAN", "program": "dft", "known_error": "These runs use's own PAW data, which differ from the ground state's."}, "notes": ["Spin–orbit coupling is left out, which can move the gradients at and beside Ir. In our tests it moved some heavy elements' by next to nothing, and Bi's in Bi₂Se₃ by over half."], "values": {"sites": {"Ir1": {"isomer_shift_mm_per_s": 1.14, "quadrupole_splitting_mm_per_s": -3.57, "Vzz_1e21_V_per_m2": -23.1, "asymmetry": 0, "Vzz_axis": "along c"}, "Ir2": {"isomer_shift_mm_per_s": 1.1, "quadrupole_splitting_mm_per_s": -3.81, "Vzz_1e21_V_per_m2": -24.7, "asymmetry": 0, "Vzz_axis": "along c"}, "Ir3": {"isomer_shift_mm_per_s": 1.14, "quadrupole_splitting_mm_per_s": -3.61, "Vzz_1e21_V_per_m2": -23.4, "asymmetry": 0.13, "Vzz_axis": "at 34° to its shortest bond (to Ir)"}, "Ir4": {"isomer_shift_mm_per_s": 1.12, "quadrupole_splitting_mm_per_s": -3.8, "Vzz_1e21_V_per_m2": -24.6, "asymmetry": 0.1, "Vzz_axis": "at 35° to its shortest bond (to Ir)"}}, "mean_isomer_shift_mm_per_s": 1.13}, "structure": {"cell": {"a": 5.418, "c": 26.581}, "sites": [["Ca", "3a", 0, 0, 0], ["La", "3a", 0, 0, 0.1236], ["La", "3a", 0, 0, 0.5009], ["La", "3a", 0, 0, 0.6273], ["Ir", "3a", 0, 0, 0.3131], ["Ir", "3a", 0, 0, 0.8129], ["Ir", "9b", 0.1665, 0.8335, 0.3956], ["Ir", "9b", 0.1663, 0.8337, 0.8969]], "relaxed_in": "r²SCAN", "starting_structure": "a calculated one from the Alexandria database"}, "ground_state": {"method": "r²SCAN", "program": "dft", "energy_above_hull_meV_per_atom": 5, "magnetic_order": "none"}, "notes_on_the_results": {"notes": ["The parameters are for atoms at rest. Velocities are for the γ ray of 73 keV. The splitting has the sign of eQVzz, for the ground level's tabulated quadrupole moment Q of +751 mb (Stone, IAEA, INDC(NDS)-0833, 2021). A site's number counts its element's sites in the structure's order.", "By Löwdin's projections in the DFT code, Ir2's d orbitals hold 7.98 electrons, and dxy + dx²−y² − (dxz + dyz)/2 − dz² is +0.28, with z along the axis of Vzz; Ir3's d orbitals hold 7.99 electrons, and dxy + dx²−y² − (dxz + dyz)/2 − dz² is +0.29, with z along the axis of Vzz; Ir4's d orbitals hold 7.98 electrons, and dxy + dx²−y² − (dxz + dyz)/2 − dz² is +0.27, with z along the axis of Vzz. These counts move charge from anions to cations, so they compare only between sites with like neighbours, and to about 0.03 electron. A positive imbalance makes Vzz more positive, but uneven p orbitals, which aren't counted, often outweigh it.", "The isomer shift is against Ir metal, from the density at the nucleus by a straight line that is fitted to the measured shifts of 7 sites. So few sites make the known error itself unsure, and five of them are complex ions, which we calculated in salts of our own choice."]}, "run_times": {"this_property": ["r²SCAN single point with electric field gradients (12 atoms, 864 k-points): 2.0 min on 4 vCPUs (Intel Xeon).", "r²SCAN single point with electric field gradients on a coarser k-mesh as a check (12 atoms, 500 k-points): 56 s on 4 vCPUs (Intel Xeon).", "r²SCAN single point (12 atoms, 500 k-points): 69 s on 4 vCPUs (AMD EPYC).", "Together these used 16 vCPU-minutes."]}}